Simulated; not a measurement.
{"formula": "BiSnBS4", "space_group": "P2_1", "property": "Seebeck coefficient against doping and temperature", "of": {"carriers": "electrons"}, "method": {"name": "Boltzmann equation at a constant relaxation time, on r²SCAN's bands with spin–orbit coupling and without rVV10", "program": "The DFT code and BoltzTraP2 26.3.1", "known_error": "In our only tests with gaps over 1 eV in r²SCAN, on three oxides and TiCoSb, whose gaps reach 2.2 eV, it fell short of all 14 measured coefficients, typically by a third. Our checks add no k-points between the lines that a note describes, so a value can occasionally be off by several times what they show, above all where many bands cross near an edge, as in a supercell."}, "notes": ["Each mass is that of one parabolic band with as many electrons and the same conductivity or Seebeck coefficient.", "The values without an axis are for grains of all orientations side by side. In so low a symmetry the axes are the conductivity's principal ones, which are found anew at each doping and temperature.", "While one sign of carrier conducts, the coefficient depends on how the relaxation time changes with energy, and not on its length. The second set of values has scattering in proportion to the density of states, which in doped crystals missed measurements by more, nearly always falling short, and sometimes had the wrong sign.", "The highest power factor is sought among the dopings of 10¹⁷ to 10²¹ per cm³ that give the coefficient the carriers' own sign, and leave the Fermi level within 0.5 eV of the gap.", "Doping only moves the Fermi level in the static crystal's bands, which is crude at 10²¹ per cm³. Phonon drag and polarons are left out, and whether the crystal can be so doped or so heated isn't calculated.", "The remaining notes are on the crystal's structure and ground state.", "Without spin–orbit coupling, the gap in r²SCAN+rVV10 of a compound of Pb, Bi or Po can be far wider than the real one, as it is in PbTe and Bi₂Te₃.", "With spin–orbit coupling a gap in r²SCAN+rVV10 is usually too narrow, so it needn't be nearer the real one than the gap without."], "values": {"net_doping_per_cm3": [1e+18, 1e+19, 1e+20, 1e+21], "seebeck_coefficient_microvolt_per_K": {"300 K": [-667, -468, -273, -98], "600 K": [-742, -544, -346, -155], "900 K": [-771, -577, -379, -181]}, "seebeck_coefficient_with_scattering_by_density_of_states_microvolt_per_K": {"300 K": [-609, -412, -223, -65], "600 K": [-707, -509, -313, -135], "900 K": [-746, -562, -365, -177]}, "seebeck_coefficient_by_axis_microvolt_per_K": {"best conducting": {"300 K": [-669, -471, -275, null], "600 K": [-749, -551, -353, null], "900 K": [-782, -586, -388, -191]}, "second": {"300 K": [-660, -462, -266, -83], "600 K": [-723, -524, -326, -131], "900 K": [-748, -554, -356, -158]}, "third": {"300 K": [-667, -470, -276, -106], "600 K": [-742, -544, -346, -150], "900 K": [-752, -569, -371, -169]}}, "conductivity_over_relaxation_time_1e18_per_ohm_m_s": {"300 K": [0.019, 0.19, 1.9, 16], "600 K": [0.015, 0.15, 1.5, 14], "900 K": [0.013, 0.13, 1.3, 12]}, "conductivity_over_relaxation_time_by_axis_1e18_per_ohm_m_s": {"best conducting": {"300 K": [0.034, 0.34, 3.4, null], "600 K": [0.029, 0.29, 2.8, null], "900 K": [0.025, 0.25, 2.5, 24]}, "second": {"300 K": [0.014, 0.14, 1.4, 11], "600 K": [0.01, 0.1, 1.0, 8.6], "900 K": [0.008, 0.08, 0.79, 6.8]}, "third": {"300 K": [0.0081, 0.081, 0.79, 6.9], "600 K": [0.0067, 0.067, 0.66, 6.0], "900 K": [0.0056, 0.055, 0.55, 5.0]}}, "undoped_seebeck_coefficient_microvolt_per_K": {"900 K": null}, "undoped_seebeck_coefficient_with_scattering_by_density_of_states_microvolt_per_K": {"900 K": 611}, "undoped_seebeck_coefficient_by_axis_microvolt_per_K": {"best conducting": {"900 K": 683}, "second": {"900 K": null}, "third": {"900 K": -366}}, "undoped_conductivity_over_relaxation_time_1e18_per_ohm_m_s": {"900 K": 0.0012}, "undoped_conductivity_over_relaxation_time_by_axis_1e18_per_ohm_m_s": {"best conducting": {"900 K": 0.0017}, "second": {"900 K": 0.0015}, "third": {"900 K": 0.00042}}, "undoped_carriers_of_each_sign_per_cm3": {"900 K": 3.8e+16}, "fermi_level_above_the_conduction_band_bottom_eV": {"300 K": [-0.13, -0.07, -0.01, 0.08], "600 K": [-0.33, -0.21, -0.09, 0.06], "900 K": [-0.54, -0.36, -0.18, 0.02]}, "conductivity_mass_in_electron_masses": {"300 K": [1.5, 1.5, 1.5, 1.8], "600 K": [1.9, 1.9, 1.9, 2.1], "900 K": [2.2, 2.2, 2.2, 2.4]}, "seebeck_mass_in_electron_masses": {"300 K": [3.8, 3.8, 3.8, 3.5], "600 K": [3.4, 3.4, 3.4, 3.2], "900 K": [3.0, 3.0, 2.9, 2.7]}, "highest_power_factor_over_relaxation_time_1e10_W_per_m_K2_s": {"300 K": 18, "600 K": 33, "900 K": 39}, "doping_at_that_power_factor_per_cm3": {"300 K": 4e+20, "600 K": 8e+20, "900 K": 9e+20}, "seebeck_coefficient_at_that_power_factor_microvolt_per_K": {"300 K": -165, "600 K": -176, "900 K": -188}, "gap_of_these_bands_eV": 1.5}, "structure": {"cell": {"a": 5.979, "b": 6.267, "c": 9.124, "beta": 107.63}, "sites": [["Bi", "2a", 0.1919, 0, 0.355], ["Sn", "2a", 0.2301, 0.0724, 0.9426], ["B", "2a", 0.3468, 0.4963, 0.3032], ["S", "2a", 0.0651, 0.4929, 0.3398], ["S", "2a", 0.0967, 0.4801, 0.9218], ["S", "2a", 0.4931, 0.251, 0.2826], ["S", "2a", 0.5035, 0.7403, 0.2988]], "relaxed_in": "r²SCAN+rVV10", "starting_structure": "a guess, made by putting other elements into another crystal's structure, and relaxing or resizing it with learned potentials"}, "ground_state": {"method": "r²SCAN+rVV10", "program": "dft", "energy_above_hull_meV_per_atom": 0, "magnetic_order": "none"}, "notes_on_the_results": {"notes": ["The bands have a gap of 1.50 eV, against a gap of 1.69 eV without spin–orbit coupling.", "Within 0.3 eV of their bottom, the conduction bands have minima at a point near k = (0.33, 0, −0.29) (2 valleys, in one spin–orbit branch), at a point near k = (0.25, 0.42, 0.29) (4 valleys, in one spin–orbit branch, 0.01 eV higher), at a point near k = (0.5, 0.3, 0) (2 valleys, in one spin–orbit branch, 0.01 eV higher), at a point near k = (0.37, 0, −0.31) (2 valleys, in one spin–orbit branch, 0.03 eV higher) and further off at other points. Here k is in the reciprocal axes of the conventional cell. Valleys with a barrier of under 15 meV between them count as one. Where the coupling parts the spins, a valley that is named for a point may lie beside it. Where two bands cross, the interpolation can make the crossing look like a valley.", "The sums count the calculated bands' states within 1.2 eV of the band edges, with BoltzTraP2's limit on the Fermi function's argument (fd._FD_XMAX) set to 60. For the second set, our script finds the mean squared velocity at each energy in bins of 0.005 meV, on up to eight randomly shifted k-meshes.", "BoltzTraP2 interpolated the bands from 3,463 k-points that symmetry leaves distinct, and misses further points near the edges by about 1 meV. The crystal's lattice planes lie up to 8.7 Å apart, so each k-point near a band edge was put on a line of 16 across the zone, at right angles to those planes. As a check, the sums were repeated with lines of half as many, and with a Fourier series that is smoother from one line to the next, each time with other random shifts. That changes the given tables of Seebeck coefficients and conductivities by 5% or less, with a coefficient's size taken as at least 86 μV/K and at most 500. Any that it changes by over 5%, or doesn't give, is null, as is an axis's coefficient wherever its conductivity is. So is any mass or power factor that rests on one, or itself changes by over 10%, or whose best doping isn't settled.", "At 900 K and light doping, the undoped crystal's own electrons and holes shrink the second set's values. Those values then hang on the gap.", "The undoped values hang on the gap, and the coefficient above all on the assumption that electrons and holes have the same relaxation time. At 900 K they hold only for a perfect crystal, since a real one's defects can outnumber so few carriers. At 300 and 600 K so few carriers cross the gap that they aren't given."]}, "run_times": {"this_property": ["r²SCAN single point, 2 runs (14 atoms): 10 s (30 k-points) and 26 s (120 k-points) on 4 vCPUs (AMD EPYC).", "r²SCAN single point with band energies (14 atoms, 30 k-points, bands at 100 k-points): 16 s on 16 vCPUs (AMD EPYC).", "r²SCAN single point with band energies, 2 runs (14 atoms, 30 k-points): 22 s (bands at 35 k-points) and 26 s (bands at 40 k-points) on 4 vCPUs (AMD EPYC).", "r²SCAN+SOC single point with band energies, 3 runs (14 atoms, 30 k-points): from 30 s (bands at 39 k-points) to 1.8 min (bands at 229 k-points) on 16 vCPUs (AMD EPYC), summing to 4.1 min.", "r²SCAN+SOC single point with band energies, 13 runs (14 atoms, 30 k-points): from 1.7 min to 9.1 min (both of those: bands at 233 k-points) on 16 vCPUs (Intel Xeon), summing to 45 min.", "BoltzTraP2, band interpolation and Boltzmann transport, 3 runs (14 atoms, 18 bands): from 44 s (1,739 irreducible k-points) to 2.0 min (3,463 irreducible k-points) on 4 vCPUs (AMD EPYC), summing to 4.3 min.", "BoltzTraP2, band interpolation and search for valleys (14 atoms, 18 bands, 438 irreducible k-points): 3 s on 4 vCPUs (AMD EPYC).", "Together these used 13 vCPU-hours."]}}